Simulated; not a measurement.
{"formula": "Ca6N2Se3", "space_group": "R-3c", "property": "spin–orbit splittings at the band edges", "method": {"name": "r²SCAN with spin–orbit coupling", "program": "dft", "known_error": "In our tests on 11 semiconductors with no atom heavier than tellurium, r²SCAN's split-off energies were typically 5% under the measured ones (in Carrier and Wei, arXiv:cond-mat/0403409), while its gaps are usually too narrow, and its spin splittings have had only one test against measurement (Sakano et al., arXiv:1205.3005)."}, "notes": ["The bands, and so the gap, were made self-consistent with spin–orbit coupling, with no atom moved.", "The crystal has an inversion, which with time reversal keeps every level twofold, so no band's spins are split.", "The remaining notes are on the crystal's structure and ground state.", "The gap in r²SCAN is typically 20 to 30% too narrow, by our tests."], "structure": {"cell": {"a": 11.372, "c": 12.855}, "sites": [["Ca", "36f", 0.0219, 0.1667, 0.3822], ["N", "6a", 0, 0, 0.25], ["N", "6b", 0, 0, 0], ["Se", "18e", 0.3741, 0, 0.25]], "relaxed_in": "r²SCAN", "starting_structure": "a guess, made by putting other elements into another crystal's structure, and relaxing or resizing it with learned potentials"}, "values": {"r²SCAN_gap_without_the_coupling_eV": 2.28, "r²SCAN_gap_with_the_coupling_eV": 2.27, "valence_top_at": "Γ", "conduction_bottom_at": "Γ", "valence_spin_splitting_meV": 0, "valence_spin_splitting_coefficient_α_eV_Å": 0, "conduction_spin_splitting_meV": 0, "conduction_spin_splitting_coefficient_α_eV_Å": 0}, "ground_state": {"method": "r²SCAN", "program": "dft", "energy_above_hull_meV_per_atom": 0, "magnetic_order": "none"}, "notes_on_the_results": {"notes": ["Without the coupling, neither edge is a threefold level that lies clear of the other bands, so no split-off energy is given."]}, "run_times": {"this_property": ["r²SCAN+SOC single point with band energies (22 atoms, 3×3×3 k-mesh, with a search for the band edges over many further k-points): 28 s on 16 vCPUs (AMD EPYC)."]}}